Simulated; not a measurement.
{"material": "La₀.₅Bi₀.₅ScO₃/LaAl₀.₅Lu₀.₅O₃ on Sr₀.₅Pb₀.₅TiO₃(001)", "family": "junctions of perovskite oxides", "design": {"substrate": "Sr0.5Pb0.5TiO3", "face": "001", "first": "La0.5Bi0.5ScO3", "second": "LaAl0.5Lu0.5O3"}, "junction": "La₀.₅Bi₀.₅ScO₃/LaAl₀.₅Lu₀.₅O₃ on Sr₀.₅Pb₀.₅TiO₃(001)", "structure": "perovskite", "substrate": "Sr₀.₅Pb₀.₅TiO₃", "face": "(001)", "method": {"program": "dft", "version": "0.2.0 for most permittivities and relaxations of superlattices", "settings": "PAW at 520 eV. Each layer is relaxed in r²SCAN as a strained bulk crystal. Its band edges are those of a dielectric-dependent hybrid, which is PBE0 with its share of exact exchange set once to the inverse of the layer's electronic permittivity in r²SCAN. r²SCAN adds the shifts from a finer k-mesh and from spin–orbit coupling. The potentials at the atoms of an r²SCAN superlattice line up the two layers, whose middles are held while the interfaces relax, and the barriers are the mean of its two interfaces'."}, "check_against_measurements": {"summary": "The barrier for holes was compared with five measured junctions (Schafranek et al., 2011; Treske et al., 2015; Baniecki et al., 2017; Kim et al., 2019; Hoffmann et al., 2026), which are too few for a verdict. Two of the five are photoemission values that their authors think 0.3 and 0.4 eV too small, and two more junctions were left out since laboratories disagree. Its mean error was 0.58 eV in a value, more than the measured values' mean size of 0.34 eV, and 0.43 eV in a change between two junctions, which beats predicting no change (0.73 eV) only through one of the five. Two barriers calculated as 1.1 eV were measured as 0.16 and 0.30 eV, and one calculated as −0.54 eV as 0.15 eV. HSE06, which hadn't been chosen beforehand, did better on the same five, with 0.37 eV in a value and 0.16 eV in a change. The barrier for electrons did worse than predicting no change, with a mean error of 1.2 eV on six junctions, whose values were derived from valence offsets and gaps, or from tunnelling fits that their authors call underestimates (Kim et al., 2017 and 2019; Cho et al., 2021). Alloys and the gaps are unchecked.", "properties": {"barrier for holes": {"bar": "missed, with too few cases, an error in a change of 0.43 eV, against a bar of 0.35 and 0.73 for predicting no change, and an error in a value of 0.58 eV, against a bar of 0.17", "least_change_taken_as_resolved": "0.75 eV"}}, "failed": {"barrier for electrons": "an error in a change of 0.83 eV, against a bar of 0.13 and 0.27 for predicting no change"}}, "warnings": "An alloy is one small ordered cell, the interfaces are undoped, and the atoms don't vibrate. Whether a layer could be grown, or would relax its strain, separate or take another structure, is untested. Each bulk layer keeps a centre of inversion, so a ferroelectric is calculated unpolarised. The superlattice's free planes can polarise. In five junctions with a titanate, barring their moves in the plane changed the r²SCAN line-up by up to 0.05 eV. Relaxed in the DFT code's r²SCAN, eleven alloys' lattice constants lay from 0.1% below to 0.8% above the interpolated ones, so an alloy's strains can be out by that much. Two B cations in equal amounts are in rock-salt order, whose gap may be far from a random alloy's. The layers share an AO plane at one interface and a BO₂ plane at the other, and the barriers are the mean of the two. Those planes leave no charge even where the cations' valences differ, so any electron gas is left out.", "definitions": "The barrier for electrons is the second layer's conduction edge less the first's, and that for holes is the first's valence edge less the second's. Of the four methods, the last is the result, and the only one that the check against measurements speaks of. The substrate only sets the lattice in the plane. Strain is positive under tension, against a lattice that in an alloy is interpolated linearly between calculated ones.", "barriers_from_the_first_layer_into_the_second_eV": {"r²SCAN": {"electrons": 1.076, "holes": 0.192}, "HSE06": {"electrons": 1.43, "holes": 0.661}, "dielectric-dependent hybrid": {"electrons": 1.552, "holes": 0.811}, "that hybrid with spin–orbit coupling": {"electrons": 2.228, "holes": 0.646}}, "calculated_alignment": "straddling (type I)", "layers": [{"material": "La₀.₅Bi₀.₅ScO₃", "is_an_ordered_model_of_an_alloy": true, "strains_along_the_cell_vectors_in_the_plane_percent": [-2.99, -2.99], "principal_strains_in_the_plane_percent": [-2.99, -2.99], "strain_along_the_growth_percent": 3.03, "mean_bonds_A": {"Sc–O": 2.09}, "mean_B_O_B_angles_degrees": {"in the plane": 144.6, "across the plane": 150.3}, "electronic_permittivity_r2scan": 5.35, "share_of_exact_exchange": 0.187, "orbitals_of_the_edges_r2scan": {"valence": {"O 2p": 0.78, "La 5d": 0.007, "La 4f": 0.011, "Bi 6s": 0.182, "Bi 6p": 0.014}, "conduction": {"O 2s": 0.064, "O 2p": 0.141, "Sc 3d": 0.195, "La 5d": 0.021, "La 4f": 0.027, "Bi 6p": 0.536}}, "gap_eV": {"r²SCAN": 3.473, "HSE06": 4.178, "dielectric-dependent hybrid": 4.427, "that hybrid with spin–orbit coupling": 3.755}, "structure_before_relaxing_A": {"symbols": ["O", "O", "O", "O", "O", "O", "O", "O", "O", "O", "O", "O", "Sc", "Sc", "Sc", "Sc", "La", "Bi", "La", "Bi"], "cell": [[5.544, 0.0, 0.0], [0.0, 5.544, 0.0], [0.0, 0.0, 8.23066]], "positions": [[1.2474, 1.5246, -0.205772], [4.0194, 1.2474, 0.205772], [1.5246, 4.2966, -0.205772], [4.2966, 4.0194, 0.205772], [0.277192, 0.0, 2.057665], [2.494808, 2.772, 2.057665], [1.2474, 1.5246, 4.321102], [4.0194, 1.2474, 3.909558], [1.5246, 4.2966, 4.321102], [4.2966, 4.0194, 3.909558], [-0.277192, 0.0, 6.172995], [3.049192, 2.772, 6.172995], [0.0, 0.0, 0.0], [2.772, 2.772, 0.0], [0.0, 0.0, 4.11533], [2.772, 2.772, 4.11533], [2.772, 0.0, 2.057665], [0.0, 2.772, 2.057665], [2.772, 0.0, 6.172995], [0.0, 2.772, 6.172995]]}, "structure_after_relaxing_A": {"symbols": ["O", "O", "O", "O", "O", "O", "O", "O", "O", "O", "O", "O", "Sc", "Sc", "Sc", "Sc", "La", "Bi", "La", "Bi"], "cell": [[5.544, 0.0, 0.0], [0.0, 5.544, 0.0], [0.0, 0.0, 8.326799]], "positions": [[1.086042, 1.687703, 7.808495], [3.815217, 1.055345, 0.334876], [1.728783, 4.488655, 7.991922], [4.457958, 3.856297, 0.518304], [0.486742, 0.162733, 2.0817], [2.188815, 2.8691, 2.0817], [1.086042, 1.687703, 4.681703], [3.815217, 1.055345, 3.828523], [1.728783, 4.488655, 4.498276], [4.457958, 3.856297, 3.645096], [5.057258, -0.162733, 6.245099], [3.355185, 2.6749, 6.245099], [-0.0, 0.0, 0.0], [2.772, 2.772, 0.0], [-0.0, 0.0, 4.163399], [2.772, 2.772, 4.163399], [2.831408, -0.20655, 2.0817], [-0.054801, 2.590255, 2.0817], [2.712592, 0.20655, 6.245099], [0.054801, 2.953745, 6.245099]]}}, {"material": "LaAl₀.₅Lu₀.₅O₃", "is_an_ordered_model_of_an_alloy": true, "strains_along_the_cell_vectors_in_the_plane_percent": [-1.68, -1.68], "principal_strains_in_the_plane_percent": [-1.68, -1.68], "strain_along_the_growth_percent": 2.02, "mean_bonds_A": {"Al–O": 1.919, "Lu–O": 2.164}, "warning": "The spin–orbit shift of a valence edge with Lu 4f in it is r²SCAN's, and is too large. In LaLuO₃ the DFT code gives 0.21 eV in r²SCAN, and 0.04 eV in the hybrid itself.", "mean_B_O_B_angles_degrees": {"in the plane": 152.4, "across the plane": 153.7}, "electronic_permittivity_r2scan": 4.43, "share_of_exact_exchange": 0.226, "orbitals_of_the_edges_r2scan": {"valence": {"O 2p": 0.752, "Lu 4f": 0.214, "La 5p": 0.008, "La 5d": 0.016, "La 4f": 0.005}, "conduction": {"O 2s": 0.01, "O 2p": 0.016, "Lu 5d": 0.131, "La 5d": 0.198, "La 4f": 0.642}}, "gap_eV": {"r²SCAN": 4.741, "HSE06": 6.269, "dielectric-dependent hybrid": 6.79, "that hybrid with spin–orbit coupling": 6.629}, "structure_before_relaxing_A": {"symbols": ["O", "O", "O", "O", "O", "O", "O", "O", "O", "O", "O", "O", "Al", "Lu", "Lu", "Al", "La", "La", "La", "La"], "cell": [[5.544, 0.0, 0.0], [0.0, 5.544, 0.0], [0.0, 0.0, 8.055705]], "positions": [[1.2474, 1.5246, -0.201412], [4.0194, 1.2474, 0.201412], [1.5246, 4.2966, -0.201412], [4.2966, 4.0194, 0.201412], [0.277174, 0.0, 2.013926], [2.494826, 2.772, 2.013926], [1.2474, 1.5246, 4.229264], [4.0194, 1.2474, 3.826441], [1.5246, 4.2966, 4.229264], [4.2966, 4.0194, 3.826441], [-0.277174, 0.0, 6.041779], [3.049174, 2.772, 6.041779], [0.0, 0.0, 0.0], [2.772, 2.772, 0.0], [0.0, 0.0, 4.027853], [2.772, 2.772, 4.027853], [2.772, 0.0, 2.013926], [0.0, 2.772, 2.013926], [2.772, 0.0, 6.041779], [0.0, 2.772, 6.041779]]}, "structure_after_relaxing_A": {"symbols": ["O", "O", "O", "O", "O", "O", "O", "O", "O", "O", "O", "O", "Al", "Lu", "Lu", "Al", "La", "La", "La", "La"], "cell": [[5.544, 0.0, 0.0], [0.0, 5.544, 0.0], [0.127782, 0.0, 8.135306]], "positions": [[1.192557, 1.520596, 7.764706], [4.056526, 1.091579, 0.375328], [1.615257, 4.452421, 7.759978], [4.479225, 4.023404, 0.3706], [0.49383, 0.095865, 1.917134], [2.342061, 2.867865, 2.150519], [1.348417, 1.680421, 4.442981], [3.900666, 1.251404, 3.697053], [1.771116, 4.292596, 4.438253], [4.323365, 3.863579, 3.692325], [5.177953, -0.095865, 6.218172], [3.329721, 2.676135, 5.984787], [0.0, -0.0, 0.0], [2.772, 2.772, 0.0], [0.063891, -0.0, 4.067653], [2.835891, 2.772, 4.067653], [2.861946, -0.169022, 2.051482], [-0.026055, 2.602978, 2.016171], [2.809837, 0.169022, 6.083824], [0.153837, 2.941022, 6.119135]]}}], "superlattice": {"thicknesses_A": {"La₀.₅Bi₀.₅ScO₃": 22.9, "LaAl₀.₅Lu₀.₅O₃": 26.4}, "atoms_held": [1, 3, 6, 8, 11, 14, 17, 20, 23, 26, 29, 31, 34, 36, 39, 42, 45, 48, 51, 53, 56, 59, 63, 66, 70, 73, 76, 79, 82, 85, 89, 92, 95, 98, 102, 105, 108, 111, 115, 118], "structure_before_relaxing_A": {"symbols": ["O", "O", "O", "O", "O", "O", "O", "O", "O", "O", "O", "O", "O", "O", "O", "O", "O", "O", "O", "O", "O", "O", "O", "O", "O", "O", "O", "O", "O", "O", "O", "O", "O", "Sc", "Sc", "Sc", "Sc", "Sc", "Sc", "Sc", "Sc", "Sc", "Sc", "Sc", "La", "La", "La", "Bi", "Bi", "Bi", "La", "La", "Bi", "Bi", "Bi", "O", "O", "O", "O", "O", "O", "O", "O", "O", "O", "O", "O", "O", "O", "O", "O", "O", "O", "O", "O", "O", "O", "O", "O", "O", "O", "O", "O", "O", "O", "O", "O", "O", "O", "O", "O", "O", "O", "O", "Al", "Al", "Al", "Lu", "Lu", "Lu", "Lu", "Lu", "Lu", "Lu", "Al", "Al", "Al", "La", "La", "La", "La", "La", "La", "La", "La", "La", "La", "La", "La", "La"], "cell": [[5.544, 0.0, 0.0], [0.0, 5.544, 0.0], [0.415292, 0.0, 49.338442]], "positions": [[1.501333, 1.687703, 48.820138], [1.086042, 1.687703, 7.808495], [1.086042, 1.687703, 16.135294], [3.815217, 1.055345, 8.661675], [3.815217, 1.055345, 16.988474], [2.144074, 4.488655, 49.003565], [1.728783, 4.488655, 7.991922], [1.728783, 4.488655, 16.318721], [4.457958, 3.856297, 8.845103], [4.457958, 3.856297, 17.171902], [0.486742, 0.162733, 2.0817], [0.486742, 0.162733, 10.408499], [0.486742, 0.162733, 18.735298], [2.188815, 2.8691, 2.0817], [2.188815, 2.8691, 10.408499], [2.188815, 2.8691, 18.735298], [1.086042, 1.687703, 4.681703], [1.086042, 1.687703, 13.008502], [1.086042, 1.687703, 21.335301], [3.815217, 1.055345, 3.828523], [3.815217, 1.055345, 12.155322], [3.815217, 1.055345, 20.482121], [1.728783, 4.488655, 4.498276], [1.728783, 4.488655, 12.825075], [1.728783, 4.488655, 21.151874], [4.457958, 3.856297, 3.645096], [4.457958, 3.856297, 11.971895], [4.457958, 3.856297, 20.298694], [5.057258, 5.381267, 6.245099], [5.057258, 5.381267, 14.571898], [3.355185, 2.6749, 6.245099], [3.355185, 2.6749, 14.571898], [3.355185, 2.6749, 22.898697], [-0.0, -0.0, 0.0], [5.544, -0.0, 8.326799], [5.544, -0.0, 16.653598], [2.772, 2.772, 8.326799], [2.772, 2.772, 16.653598], [5.544, -0.0, 4.163399], [5.544, -0.0, 12.490198], [5.544, -0.0, 20.816997], [2.772, 2.772, 4.163399], [2.772, 2.772, 12.490198], [2.772, 2.772, 20.816997], [2.831408, 5.33745, 2.0817], [2.831408, 5.33745, 10.408499], [2.831408, 5.33745, 18.735298], [5.489199, 2.590255, 2.0817], [5.489199, 2.590255, 10.408499], [5.489199, 2.590255, 18.735298], [2.712592, 0.20655, 6.245099], [2.712592, 0.20655, 14.571898], [0.054801, 2.953745, 6.245099], [5.598801, 2.953745, 14.571898], [5.598801, 2.953745, 22.898697], [1.09672, 1.520596, 24.561924], [1.224502, 1.520596, 32.69723], [1.352284, 1.520596, 40.832536], [4.088471, 1.091579, 25.307852], [4.216253, 1.091579, 33.443158], [4.344035, 1.091579, 41.578464], [4.056526, 1.091579, 0.375328], [1.51942, 4.452421, 24.557196], [1.647202, 4.452421, 32.692502], [1.774984, 4.452421, 40.827808], [4.51117, 4.023404, 25.303124], [4.638952, 4.023404, 33.43843], [4.766734, 4.023404, 41.573736], [4.479225, 4.023404, 0.3706], [0.525775, 0.095865, 26.849658], [0.653557, 0.095865, 34.984964], [0.781339, 0.095865, 43.12027], [2.374006, 2.867865, 27.083043], [2.501788, 2.867865, 35.218349], [2.62957, 2.867865, 43.353655], [1.380362, 1.680421, 29.375505], [1.508144, 1.680421, 37.510811], [1.635926, 1.680421, 45.646117], [3.932611, 1.251404, 28.629577], [4.060393, 1.251404, 36.764883], [4.188175, 1.251404, 44.900189], [1.803061, 4.292596, 29.370777], [1.930843, 4.292596, 37.506083], [2.058625, 4.292596, 45.641389], [4.35531, 3.863579, 28.624849], [4.483092, 3.863579, 36.760155], [4.610874, 3.863579, 44.895461], [5.082116, 5.448135, 23.01539], [5.209898, 5.448135, 31.150696], [5.33768, 5.448135, 39.286002], [5.465462, 5.448135, 47.421308], [3.361666, 2.676135, 30.917311], [3.489448, 2.676135, 39.052617], [3.61723, 2.676135, 47.187923], [5.575945, -0.0, 24.932524], [5.703727, -0.0, 33.06783], [5.831509, -0.0, 41.203136], [2.803945, 2.772, 24.932524], [2.931727, 2.772, 33.06783], [3.059509, 2.772, 41.203136], [2.772, 2.772, 0.0], [5.639836, -0.0, 29.000177], [5.767618, -0.0, 37.135483], [5.8954, -0.0, 45.270789], [2.867836, 2.772, 29.000177], [2.995618, 2.772, 37.135483], [3.1234, 2.772, 45.270789], [2.893891, 5.374978, 26.984006], [3.021673, 5.374978, 35.119312], [3.149455, 5.374978, 43.254618], [5.54989, 2.602978, 26.948695], [5.677672, 2.602978, 35.084001], [5.805454, 2.602978, 43.219307], [2.714, 0.169022, 22.881042], [2.841782, 0.169022, 31.016348], [2.969564, 0.169022, 39.151654], [3.097346, 0.169022, 47.28696], [5.729782, 2.941022, 31.051659], [5.857564, 2.941022, 39.186965], [0.441346, 2.941022, 47.322271]]}, "structure_after_relaxing_A": {"symbols": ["O", "O", "O", "O", "O", "O", "O", "O", "O", "O", "O", "O", "O", "O", "O", "O", "O", "O", "O", "O", "O", "O", "O", "O", "O", "O", "O", "O", "O", "O", "O", "O", "O", "Sc", "Sc", "Sc", "Sc", "Sc", "Sc", "Sc", "Sc", "Sc", "Sc", "Sc", "La", "La", "La", "Bi", "Bi", "Bi", "La", "La", "Bi", "Bi", "Bi", "O", "O", "O", "O", "O", "O", "O", "O", "O", "O", "O", "O", "O", "O", "O", "O", "O", "O", "O", "O", "O", "O", "O", "O", "O", "O", "O", "O", "O", "O", "O", "O", "O", "O", "O", "O", "O", "O", "O", "Al", "Al", "Al", "Lu", "Lu", "Lu", "Lu", "Lu", "Lu", "Lu", "Al", "Al", "Al", "La", "La", "La", "La", "La", "La", "La", "La", "La", "La", "La", "La", "La"], "cell": [[5.544, 0.0, 0.0], [0.0, 5.544, 0.0], [0.415292, 0.0, 49.338442]], "positions": [[1.42099, 1.650665, 48.855998], [1.086042, 1.687703, 7.808495], [1.088424, 1.685648, 16.130786], [3.815217, 1.055345, 8.661675], [3.815917, 1.054195, 16.98756], [2.03108, 4.471195, 48.870864], [1.728783, 4.488655, 7.991922], [1.729471, 4.488127, 16.317585], [4.457958, 3.856297, 8.845103], [4.460534, 3.854441, 17.171605], [0.497232, 0.139474, 2.13645], [0.486742, 0.162733, 10.408499], [0.488143, 0.163253, 18.742152], [2.159756, 2.89755, 2.157849], [2.188815, 2.8691, 10.408499], [2.188098, 2.867401, 18.725825], [1.080684, 1.686276, 4.711508], [1.086042, 1.687703, 13.008502], [1.093617, 1.684119, 21.340562], [3.801125, 1.049634, 3.879996], [3.815217, 1.055345, 12.155322], [3.81178, 1.039038, 20.486139], [1.711069, 4.478531, 4.558704], [1.728783, 4.488655, 12.825075], [1.728986, 4.483688, 21.156449], [4.447261, 3.859666, 3.698563], [4.457958, 3.856297, 11.971895], [4.457808, 3.861453, 20.300494], [5.053318, 5.385023, 6.268716], [5.057258, 5.381267, 14.571898], [3.353389, 2.680182, 6.269945], [3.355185, 2.6749, 14.571898], [3.361586, 2.670258, 22.827445], [-0.015892, 0.000931, 0.053629], [5.544, 0.0, 8.326799], [5.546305, 0.000766, 16.657625], [2.772, 2.772, 8.326799], [2.773395, 2.771041, 16.649708], [5.54361, 0.000565, 4.203493], [5.544, 0.0, 12.490198], [5.54779, 0.006491, 20.837159], [2.766108, 2.773693, 4.217015], [2.772, 2.772, 12.490198], [2.766338, 2.759749, 20.794634], [2.832811, 5.33225, 2.15612], [2.831408, 5.33745, 10.408499], [2.834306, 5.334906, 18.732769], [5.494878, 2.586156, 2.158981], [5.489199, 2.590255, 10.408499], [5.488879, 2.5936, 18.742247], [2.717851, 0.212222, 6.271977], [2.712592, 0.20655, 14.571898], [0.057183, 2.964332, 6.26751], [5.598801, 2.953745, 14.571898], [5.598024, 2.976484, 22.943488], [1.036738, 1.569918, 24.523835], [1.224502, 1.520596, 32.69723], [1.356215, 1.517073, 40.814907], [4.052306, 1.068716, 25.299441], [4.216253, 1.091579, 33.443158], [4.344948, 1.09413, 41.551363], [3.749169, 0.926741, 0.358543], [1.558541, 4.508342, 24.603734], [1.647202, 4.452421, 32.692502], [1.771336, 4.446871, 40.811969], [4.517977, 4.022805, 25.312353], [4.638952, 4.023404, 33.43843], [4.760432, 4.026079, 41.546111], [4.531747, 3.804691, 0.576894], [0.518846, 0.130698, 26.842794], [0.653557, 0.095865, 34.984964], [0.779637, 0.091365, 43.072649], [2.374673, 2.854577, 27.082112], [2.501788, 2.867865, 35.218349], [2.627314, 2.863216, 43.317823], [1.380955, 1.678348, 29.381711], [1.508144, 1.680421, 37.510811], [1.646684, 1.671395, 45.581984], [3.932267, 1.253819, 28.637052], [4.060393, 1.251404, 36.764883], [4.204135, 1.269438, 44.848673], [1.799673, 4.291232, 29.364192], [1.930843, 4.292596, 37.506083], [2.052316, 4.286623, 45.574268], [4.352244, 3.865837, 28.622115], [4.483092, 3.863579, 36.760155], [4.603188, 3.872358, 44.826696], [5.083498, 5.39299, 22.95369], [5.209208, 5.448258, 31.149111], [5.33768, 5.448135, 39.286002], [5.410366, 5.375925, 47.324212], [3.360298, 2.681253, 30.917932], [3.489448, 2.676135, 39.052617], [3.637836, 2.674986, 47.16126], [5.559406, 0.004143, 24.909184], [5.703727, 0.0, 33.06783], [5.829763, -0.000779, 41.180652], [2.79986, 2.780668, 24.942391], [2.931727, 2.772, 33.06783], [3.059723, 2.771513, 41.184749], [2.753041, 2.758323, -0.00929], [5.637334, 0.001574, 28.999343], [5.767618, 0.0, 37.135483], [5.893338, 0.000551, 45.203109], [2.866799, 2.770846, 29.004121], [2.995618, 2.772, 37.135483], [3.12839, 2.778295, 45.216771], [2.886487, 5.373779, 26.989651], [3.021673, 5.374978, 35.119312], [3.146092, 5.376748, 43.218368], [5.542441, 2.59859, 26.950167], [5.677672, 2.602978, 35.084001], [5.809478, 2.605292, 43.175795], [2.719707, 0.179407, 22.874802], [2.840413, 0.16871, 31.016523], [2.969564, 0.169022, 39.151654], [3.089714, 0.200584, 47.224628], [5.728434, 2.941146, 31.053873], [5.857564, 2.941022, 39.186965], [0.451071, 2.962368, 47.21495]]}}, "run_times": ["r²SCAN relaxation of a strained layer in the DFT code, 4 runs (20 atoms): 42 to 60 s each on 16 vCPUs (AMD EPYC, Intel Xeon).", "r²SCAN bands and permittivity of a strained layer in the DFT code, 2 runs (20 atoms): 65 to 79 s each on 16 vCPUs (AMD EPYC).", "r²SCAN, HSE06, dielectric-dependent hybrid and spin–orbit levels of a strained layer in the DFT code, 2 runs (20 atoms): 160 to 257 s each on 16 vCPUs (AMD EPYC, Intel Xeon).", "r²SCAN relaxation of the superlattice (120 atoms): 275 s on 16 vCPUs (Intel Xeon)."]}